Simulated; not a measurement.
{"formula": "Nb3Ni5Sb5", "space_group": "C2", "property": "refractive index and optical absorption", "method": {"name": "r²SCAN by independent particles, moved to HSE06's gap, without excitons, local fields, phonons or spin–orbit coupling", "program": "dft", "known_error": "In our tests on 54 crystals with direct gaps over 1.2 eV, it missed the refractive index measured below the gap by 3% on average, while Abbe numbers were about a quarter too high, and absorption near the edge was often only half the measured."}, "notes": ["If p, d or f levels of Sb form a band edge, spin–orbit coupling mixes them, which can brighten a weak or forbidden transition, though not one that parity forbids.", "The onsets share the error of HSE06's gap. In our tests on eight compounds of Cr, Fe, Co or Ni without moments, HSE06's gap was always wider than the measured one, by 0.5 to 2.3 eV, about as much as it lay above plain r²SCAN's.", "Coordinates of k are in the reciprocal axes of the conventional cell."], "caution": "The crystal's structure or ground state is in some doubt; see the notes after the results.", "structure": {"cell": {"a": 13.039, "b": 5.946, "c": 9.236, "beta": 134.72}, "sites": [["Nb", "2a", 0, 0, 0], ["Nb", "4c", 0.1007, 0.5076, 0.7979], ["Ni", "2b", 0, 0.2898, 0.5], ["Ni", "4c", 0.0833, 0.7581, 0.2804], ["Ni", "4c", 0.1939, 0.2419, 0.0853], ["Sb", "2a", 0, 0.4993, 0], ["Sb", "4c", 0.0975, 0.008, 0.7755], ["Sb", "4c", 0.2077, 0.5118, 0.5928]], "relaxed_in": "r²SCAN", "starting_structure": "a calculated one from the Open Quantum Materials Database"}, "values": {"refractive_index_at_long_wavelengths": 4.42, "electronic_permittivity": 19.5, "refractive_index_at_589_nm": 4.65, "refractive_index_at_589_nm_by_polarisation": {"at 11° from c": 4.5, "along b": 4.74, "at 34° from a": 4.77}, "birefringence_at_long_wavelengths": 0.058, "birefringence_at_589_nm": 0.275, "abbe_number": null, "onset_of_direct_absorption_at_1_per_μm_eV": 1.18, "onset_above_band_gap_eV": 0.47, "onset_of_direct_absorption_at_10_per_μm_eV": 1.47, "direct_absorption_at_589_nm_per_μm": 49, "efficiency_of_an_ideal_solar_cell_0.5_μm_thick_by_direct_absorption_percent": 16.3}, "ground_state": {"method": "r²SCAN", "program": "dft", "energy_above_hull_meV_per_atom": 0, "magnetic_order": "none"}, "notes_on_the_results": {"notes": ["Every transition is moved up by 0.29 eV, which makes the least direct gap 1.03 eV, as in HSE06. The band gap in HSE06 is 0.71 eV, and without phonons nothing is absorbed between the two.", "The transition across r²SCAN's least direct gap, at a point near k = (0.45, 0, 0.16), is weak: its Kane energy 2|p|²/m is 0.01 eV, as a mean over polarisations. The first transition at that point whose mean Kane energy is 1 eV or more lies 0.83 eV higher.", "The polarisations' onsets lie close together: their spread, from where one reaches 1 per μm to where all do, is 0.06 eV.", "Up to 8 eV, the mean ε₂, smoothed by 0.1 eV, has a peak of 23 at 2.5 eV.", "Light of 589 nm lies above the direct gap, so the index there is the real part of a complex one, which we haven't tested and which can change fast with the wavelength. The mean index doesn't rise from 656 nm to 486, where it is 5.31 and 4.36, so it has no Abbe number.", "Sunlight (AM1.5G) offers 60.3 mA/cm² above the band gap of 0.71 eV, of which a film 500 nm thick on a mirror, with no reflection at its front, absorbs 41.9 by direct transitions. With only the radiative loss of a perfect absorber with that gap, a film's efficiency would be 16.3%. With so indirect a gap a real film also absorbs with a phonon's help, as silicon does, and could be far more efficient.", "The remaining notes are on the crystal's structure and ground state.", "Without spin–orbit coupling, a narrow gap in r²SCAN of a compound of Sb, Te, Hg or Tl can be too wide as well as too narrow."]}, "run_times": {"this_property": ["HSE06 single point with band energies (13 atoms, 75 k-points, bands at 9 k-points): 71 s on 16 vCPUs (AMD EPYC).", "r²SCAN single point with independent-particle optics (13 atoms, 144 k-points, 72-point k-mesh for the optics, 192 bands, k·p interpolation between the k-points): 3.6 min on 4 vCPUs (AMD EPYC).", "r²SCAN single point with independent-particle optics (13 atoms, 144 k-points, 1 k-point for the optics, 59 empty bands): 1.9 min on 4 vCPUs (AMD EPYC).", "Together these used 41 vCPU-minutes."]}}